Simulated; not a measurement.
{"formula": "BeThN2", "space_group": "Cmcm", "property": "band gap", "method": {"name": "HSE06, without phonons or spin–orbit coupling, but for the values that name the coupling", "program": "dft", "known_error": "In our tests on 27 semiconductors to which it gave under 1 eV, HSE06 missed the measured gap by 0.2 eV on average."}, "notes": ["The change that spin–orbit coupling makes to the gap is from HSE06 made self-consistent with it.", "In our tests on 16 gaps under 4 eV, HSE06 with the coupling was 0.2 eV narrower than measured on average, and it can be 1 eV narrower in an ionic crystal.", "Coordinates of k are in the reciprocal axes of the conventional cell."], "values": {"band_gap_eV": 0.63, "gap_type": "indirect", "valence_top_at": "zone-boundary point k = (0.5, 0.5, 0)", "conduction_bottom_at": "zone-boundary point k = (0, 1, 0)", "least_direct_gap_eV": 1.05, "least_direct_gap_at": "zone-boundary point k = (0, 1, 0)", "band_gap_with_spin_orbit_eV": 0.54, "least_direct_gap_with_spin_orbit_eV": 1.03}, "structure": {"cell": {"a": 3.359, "b": 10.612, "c": 5.293}, "sites": [["Be", "4c", 0, 0.0936, 0.25], ["Th", "4c", 0, 0.3675, 0.25], ["N", "4a", 0, 0, 0], ["N", "4c", 0, 0.6984, 0.25]], "relaxed_in": "r²SCAN", "starting_structure": "a calculated one from the Alexandria database"}, "ground_state": {"method": "r²SCAN", "program": "dft", "energy_above_hull_meV_per_atom": 21, "band_gap_eV": 0.18, "band_gap_with_spin_orbit_eV": 0.1, "magnetic_order": "none"}, "run_times": {"this_property": ["HSE06 single point with band energies (8 atoms, 162 k-points, bands at 2 k-points): 15 s on 16 vCPUs (Intel Xeon).", "HSE06 single point (8 atoms, 48 k-points): 8 s on 16 vCPUs (Intel Xeon).", "HSE06+SOC single point (8 atoms, 48 k-points): 29 s on 16 vCPUs (Intel Xeon).", "Together these used 14 vCPU-minutes."]}}